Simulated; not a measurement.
{"material": "amorphous Ti₅₁Mg₄₉ oxide", "nominal_atomic_percent": {"Mg": 19.52, "O": 60.16, "Ti": 20.32}, "how_its_cells_were_made": "The learned potential PET-MAD-S 1.6 cooled 6 melts of about 98 atoms (starting temperature 2900 to 3200 K) at 65 to 70 K/ps, with its pressure corrected to DFT's, to 45% of their starting temperature, and then to 300 K in a few ps. VASP, in r²SCAN+rVV10 without spin, then relaxed each glass's atoms and volume at 0 K. Springs kept the hot anions from pairing. So fast a quench leaves more disorder than a real glass has, and the composition may really crystallise or unmix.", "cell": "Number 3 of 6. One cell's values scatter about the glass's.", "atoms_in_the_cell": {"Mg": 20, "O": 60, "Ti": 20}, "structure": {"method": "A learned potential's quench, last relaxed in r²SCAN+rVV10 by our DFT code.", "cubic_cell_side_angstrom": 10.321, "positions_angstrom": {"Mg": [[7.51, 6.23, 7.33], [8.5, 3.28, 7.47], [6.66, 6.86, 10.2], [4.43, 9.47, 9.14], [8.72, 0.24, 3.38], [0.48, 0.3, 1.18], [4.3, 8.08, 2.3], [9.17, 5.39, 5.0], [5.83, 3.04, 2.15], [0.84, 2.57, 5.43], [9.87, 8.08, 4.99], [2.6, 2.78, 2.99], [7.0, 3.31, 4.79], [7.11, 8.3, 4.29], [8.67, 1.97, 0.14], [7.4, 5.64, 2.68], [1.13, 1.03, 8.32], [1.84, 7.57, 0.35], [9.38, 7.82, 2.08], [4.79, 5.6, 4.21]], "O": [[0.98, 6.27, 4.36], [0.01, 8.83, 0.52], [6.02, 4.44, 3.42], [5.13, 3.87, 0.41], [2.54, 3.42, 6.03], [0.89, 4.46, 9.3], [5.19, 2.11, 7.93], [0.34, 6.87, 9.27], [0.15, 9.27, 3.22], [7.71, 4.56, 6.15], [2.06, 1.5, 1.35], [5.24, 7.51, 3.95], [4.76, 0.86, 10.22], [1.95, 1.29, 4.26], [2.91, 6.68, 1.98], [8.91, 5.07, 8.61], [8.06, 0.04, 9.99], [7.6, 1.61, 6.43], [7.48, 2.78, 9.08], [3.1, 9.2, 0.26], [8.97, 9.75, 7.72], [5.49, 9.91, 5.2], [3.28, 6.38, 9.72], [1.16, 9.3, 8.43], [0.4, 6.28, 1.5], [3.94, 4.38, 8.03], [1.93, 6.26, 7.16], [3.06, 4.83, 3.9], [8.12, 7.69, 8.92], [2.87, 0.61, 7.17], [8.19, 6.13, 0.92], [0.21, 1.59, 9.9], [9.79, 3.7, 0.97], [5.37, 6.45, 1.35], [6.09, 8.8, 10.17], [10.21, 1.85, 7.04], [5.87, 9.95, 7.82], [4.29, 1.93, 2.62], [7.75, 9.18, 2.25], [5.06, 2.13, 5.33], [3.84, 8.24, 7.59], [2.93, 8.77, 5.21], [2.47, 2.4, 8.97], [5.24, 9.92, 2.27], [8.51, 6.95, 3.79], [6.78, 1.78, 0.97], [5.78, 6.27, 8.51], [6.88, 1.57, 3.55], [0.64, 9.64, 5.85], [6.5, 7.65, 6.23], [4.1, 6.17, 5.97], [9.34, 1.34, 1.93], [0.88, 3.68, 3.41], [9.49, 6.84, 6.59], [2.89, 9.55, 2.72], [9.55, 1.74, 4.51], [8.41, 9.57, 5.04], [8.51, 4.14, 3.49], [2.47, 4.2, 1.33], [0.31, 4.5, 6.16]], "Ti": [[3.47, 2.76, 7.48], [2.16, 5.25, 5.59], [6.71, 10.11, 1.08], [5.91, 1.02, 6.56], [1.34, 3.07, 0.01], [5.27, 0.91, 3.83], [2.32, 9.27, 6.91], [4.84, 8.05, 5.74], [9.64, 5.32, 0.07], [1.62, 5.53, 2.73], [7.36, 9.34, 8.66], [9.94, 8.53, 9.1], [5.84, 2.46, 9.73], [3.54, 0.38, 1.29], [4.08, 6.19, 7.98], [1.73, 9.87, 4.09], [3.97, 5.42, 0.77], [0.18, 5.71, 7.62], [9.26, 0.46, 6.19], [9.64, 2.88, 2.96]]}}, "density": {"method": "The volume that VASP's r²SCAN+rVV10 gave after the learned potential's quench.", "known_error": "It was 4% from the measured density (root mean square) in 45 oxide glasses and dense films.", "g_per_cm3": 3.63}, "thermal_conductivity": {"method": "Calculated by the harmonic theory of Allen and Feldman, in r²SCAN+rVV10 without spin, by our plane-wave PAW DFT code. That relaxed the cell's atoms again at its volume, to 0.003 eV/Å, and found its force constants by perturbation theory, at 500 eV and Γ. They were interpolated to 4×4×4 wavevectors, with the long-ranged forces of the Born charges. A mode's diffusivity sums its couplings to the others by the heat flux, and we gave that sum's delta function a Gaussian's standard deviation of 1.2 meV, which is four spacings of the lower half of the modes. The modes have Bose–Einstein statistics, and the structure is frozen at every temperature. Anharmonicity, the long free paths of sound waves, any electrons' heat and a film's interfaces are left out.", "known_error": "It usually reads low, and it failed its check on films. For about 55 bulk oxide glasses at room temperature, it gave a median 0.8 of the measured value, and 0.65 to 1.1 for eight in ten. About a quarter of those were measured as diffusivities, which we multiplied by our own heat capacities. For 19 oxide and nitride films the median was 0.8 too, but that range was 0.5 to 1.6, and it predicted the changes between one laboratory's films no better than assuming none. In–Zn and In–Ga–Zn oxides read 0.45 to 0.75, and no oxide of Hf or Zr could be checked. Other temperatures are nearly unchecked, and the cold values can be much lower still, as Si₃N₄'s was at 100 K.", "at_300_k_w_per_m_k": 1.39, "along_x_y_and_z_at_300_k_w_per_m_k": [1.34, 1.32, 1.51], "by_temperature_w_per_m_k": {"100 K": 0.599, "150 K": 0.906, "200 K": 1.13, "250 K": 1.28, "300 K": 1.39, "400 K": 1.52, "500 K": 1.6, "600 K": 1.64}}, "dielectric_response": {"method": "Perturbation theory in r²SCAN+rVV10 by our DFT code, on a shifted 2×2×2 mesh, with the ions' part from the harmonic modes at Γ. One soft mode can dominate that part in a cell.", "known_error": "These weren't themselves checked against measurements. In 356 oxide cells both constants were a median 2% above those of a method in VASP, whose static constant erred by about 25% against measured oxides. That one was 1.6 to 1.8 times too high for five of nine films with much La or Zr, and only 0.4 to 0.6 of the four highest measured constants, those of Nb₂O₅, SrTa₂O₆, LaLuO₃ and a bismuth borate.", "electronic_dielectric_constant": 4.33, "static_dielectric_constant": 21.7, "mean_born_charges_e": {"Mg": 2.19, "O": -2.32, "Ti": 4.75}}, "run_times": ["r²SCAN+rVV10 relaxation, perturbation theory with a field and Allen–Feldman sums in our DFT code (100 atoms): 424 s on 16 vCPUs (AMD EPYC)."]}